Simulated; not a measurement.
{"material": "A monolayer of NbOBr₂, of NbOI₂'s type, at +4% strain along y (with x held)", "series": ["A monolayer of NbOBr₂: the strain along y (with x held) changes"], "method": "Plane-wave PAW DFT in VASP, with static nuclei and a dipole correction, for a free-standing layer. It's relaxed in r²SCAN+rVV10 at 700 eV and 8×6 k-points, and everything is relaxed again in each of r²SCAN, PBEsol and LDA. The strain is from each method's own relaxed lattice (positive is tensile), and is held. No larger cell was tried, so an antipolar or other form could lie lower. HSE06 gives single points on the r²SCAN+rVV10 structures, at 450 eV and 6×4 k-points. Levels are generalised Kohn–Sham ones, on the mesh and the lines of symmetry, or for HSE06 on its mesh and at the main method's edges and valleys. Spin–orbit coupling is left out unless it's named, and starts with spin were tried in r²SCAN+rVV10. The layer's type of structure is assumed, and it may never have been made in that form. The polar form is tested by shaking it and relaxing it again without symmetry, in one cell. A reversal is the same in every cell, on the polar form's lattice. Its path is a climbing-image elastic band without symmetry, by way of the lowest of several forms that lie midway between the polarities. Any other of those that lies under that band's top gets a band too, and the lowest top, to within 1%, is the barrier. It's tested for a lower way beside it, by its curvatures or, if it's a midway form, by a shake. HSE06's barrier is only the highest of its energies at the summits and wells of r²SCAN+rVV10's path, and not its own saddle's. Real layers switch by nuclei and moving walls, so the barrier gives no coercive field or Curie temperature. The FFT grids are set by hand, so that compared runs share them, and VASP warns wherever one is under its accurate size.", "definitions": "The layer has metal–oxygen chains along x, which halogens bridge along y, in a rectangular cell of 8 atoms. Its polar shift is the metals' along x, from midway between their oxygens. The pairing is the difference between the long and short metal–metal distances along y. The polarisation is the dipole per area, from Berry phases on the straight way from no shift, and the effective charge is a metal's share of that dipole over the shift. The barrier is the top of the path over the polar form, with that form's lattice held.", "known_errors": ["Against measurements, r²SCAN+rVV10's mean absolute error, as a share of their mean, is 0.4% for lattice constants (16 values; 8% in changes between like cases, with 15 of 16 the right way; mark met); 21% for polar displacements in the types of NbOI₂ and CuInP₂S₆ (8 values, mostly too low; 33% in changes between like cases, with 5 of 5 the right way; mark missed); 5% for the metals' pairing in NbOI₂'s type (3 values, mostly too high; 16% in changes between like cases, with 3 of 3 the right way; mark met); and it's right on whether one cell is polar, antipolar or centred for 17 of 17 compounds (mark met). The marks are our own, and were set beforehand. Nearly all those measurements are of bulk crystals, and some at room temperature. They don't include the lattices of SnS, SnSe, GeS or GeSe, on which the methods differ far more.", "Polarisations and barriers weren't checked against measurements. In an early sample of these monolayers, r²SCAN+rVV10's barriers differ from the RPA's by 4.6% (4 cases, mostly above, and 8% at worst). A barrier depends steeply on the lattice. Repeats with other shakes and four times the search found no lower form, and moved the relaxed barriers by up to 0.2 meV a cell in SnS, GeSe and In₂Se₃, and 2.5 meV (0.9%) in CuInP₂S₆.", "In an early sample, Quantum ESPRESSO differs from VASP by 0.1% (2 cases, mostly below, and 0.8% at worst) in the polarisation, and 3.0% (2 cases, and 47% at worst) in the barrier. Each such percentage is the sum of the differences' sizes over the sum of the values'. A later case can differ by more than the sample's worst.", "Band edges and gaps weren't checked against measurements. These methods' gaps, HSE06's included, are usually under a free layer's quasiparticle gap."], "verdict": {"r²SCAN+rVV10": "The polar form is a local minimum.", "r²SCAN": "The polar form is a local minimum.", "PBEsol": "The polar form is a local minimum.", "LDA": "It has no polar well of 0.1 meV a cell or more.", "methods_agree_on_whether_it_has_a_stable_polar_form": "no"}, "form_relaxed_from_a_polar_start": {"r²SCAN+rVV10": {"lattice_A": [3.869, 7.279], "thickness_A": 4.15, "polar_shift_A": 0.109, "pairing_A": 1.088}, "r²SCAN": {"lattice_A": [3.885, 7.314], "thickness_A": 4.14, "polar_shift_A": 0.126, "pairing_A": 1.094}, "PBEsol": {"lattice_A": [3.864, 7.244], "thickness_A": 4.11, "polar_shift_A": 0.096, "pairing_A": 1.058}, "LDA": {"lattice_A": [3.814, 7.179], "thickness_A": 4.09, "polar_shift_A": 0.001, "pairing_A": 1.045}, "r²SCAN+rVV10_bonds_A": ["Nb: 1 O at 1.83, 1 O at 2.04, 2 Br at 2.59, 2 Br at 2.71"], "tension_along_x_and_y_N_per_m": {"r²SCAN+rVV10": [0.24, 2.67], "r²SCAN": [0.23, 2.62], "PBEsol": [0.24, 2.46], "LDA": [0.04, 2.51]}, "polarisation_pC_per_m": {"r²SCAN+rVV10": 121.0, "r²SCAN": 137.0, "PBEsol": 112.0, "HSE06": 118.0}, "effective_charge_e": {"r²SCAN+rVV10": 9.8, "r²SCAN": 9.6, "PBEsol": 10.2, "HSE06": 9.6}, "gap_eV": {"r²SCAN+rVV10": 0.974, "r²SCAN": 1.006, "PBEsol": 0.675, "PBEsol with spin–orbit coupling": 0.67, "LDA": 0.497, "HSE06": 1.683}, "valence_and_conduction_edges_against_the_vacuum_above_eV": {"r²SCAN+rVV10": [-5.876, -4.902], "r²SCAN": [-5.862, -4.857], "PBEsol": [-5.552, -4.878], "PBEsol with spin–orbit coupling": [-5.544, -4.874], "LDA": [-5.74, -5.243], "HSE06": [-6.311, -4.628]}, "their_places": {"r²SCAN+rVV10": ["X", "Y"], "PBEsol with spin–orbit coupling": ["X", "Y"], "HSE06": ["X", "Y"]}}, "other_forms'_energies_on_that_lattice_meV_per_cell": {"with no polar shift": {"r²SCAN+rVV10": 25.34, "r²SCAN": 43.39, "PBEsol": 15.92, "LDA": 0.0, "HSE06": 60.42}, "with the cell's two metals shifted opposite ways": {"r²SCAN+rVV10": 5.07, "r²SCAN": 6.42, "PBEsol": 3.53, "LDA": "relaxes to no shift"}}, "reversal_with_the_lattice_held": {"barrier_meV_per_cell": {"r²SCAN+rVV10": 13.82, "r²SCAN": 22.99, "PBEsol": 8.77, "HSE06": 31.89}, "methods_agree_that_the_top_is_above_the_polar_form": "yes", "route": {"r²SCAN+rVV10": "By the form with the cell's two metals shifted opposite ways, with a top on each side of that.", "r²SCAN": "By the form with the cell's two metals shifted opposite ways, with a top on each side of that.", "PBEsol": "By the form with the cell's two metals shifted opposite ways, with a top on each side of that."}, "r²SCAN+rVV10_path": {"note": "The second half is the first one's image.", "distance_over_all_atoms_A": [0.0, 0.04, 0.08, 0.12, 0.17, 0.22], "energy_meV_per_cell": [0.0, 2.4, 8.8, 13.8, 9.0, 5.1], "polar_shift_A": [0.11, 0.1, 0.08, 0.05, 0.02, 0.0], "bonds_at_the_top_A": ["Nb: 1 O at 1.83, 1 O at 2.04, 2 Br at 2.59, 2 Br at 2.71", "Nb: 1 O at 1.93, 1 O at 1.94, 2 Br at 2.59, 2 Br at 2.71"], "largest_force_left_at_the_top_eV_per_A": 0.005}}, "r²SCAN+rVV10_structure_relaxed_from_a_polar_start": {"cell_A": [[3.8692, 0.0, 0.0], [0.0, 7.2788, 0.0], [0.0, 0.0, 19.0]], "fractional_positions": {"Nb": "0.0364 0.7874 0.5000; 0.0364 0.2126 0.5000", "O": "0.5083 0.7825 0.5000; 0.5083 0.2175 0.5000", "Br": "0.0053 0.0000 0.6092; 0.0053 0.0000 0.3908; 0.0009 0.5000 0.5907; 0.0009 0.5000 0.4093"}}, "run_times": ["r²SCAN+rVV10 relaxation in VASP, 5 runs (8 atoms): 613 to 1,975 s each on 16 vCPUs (AMD EPYC).", "r²SCAN+rVV10 single point and bands in VASP (8 atoms): 420 s on 32 vCPUs (AMD EPYC).", "r²SCAN+rVV10 relaxation in VASP, 4 runs (8 atoms): 196 to 1,831 s each on 32 vCPUs (AMD EPYC, Intel Xeon).", "r²SCAN+rVV10 elastic band in VASP, 3 runs (8 atoms): 1,905 to 2,741 s each on 32 vCPUs (AMD EPYC, Intel Xeon).", "r²SCAN+rVV10 Berry phases in VASP (8 atoms): 1,373 s on 32 vCPUs (Intel Xeon).", "r²SCAN relaxation in VASP, 3 runs (8 atoms): 499 to 1,747 s each on 16 vCPUs (AMD EPYC, Intel Xeon).", "r²SCAN single point and bands in VASP (8 atoms): 586 s on 32 vCPUs (AMD EPYC).", "r²SCAN relaxation in VASP, 3 runs (8 atoms): 1,174 to 1,326 s each on 32 vCPUs (AMD EPYC, Intel Xeon).", "r²SCAN elastic band in VASP, 3 runs (8 atoms): 2,262 to 2,979 s each on 32 vCPUs (AMD EPYC, Intel Xeon).", "r²SCAN Berry phases in VASP (8 atoms): 993 s on 32 vCPUs (AMD EPYC).", "PBEsol relaxation in VASP, 7 runs (8 atoms): 262 to 1,854 s each on 16 vCPUs (AMD EPYC, Intel Xeon).", "PBEsol single point and bands in VASP (8 atoms): 288 s on 32 vCPUs (AMD EPYC).", "PBEsol single point and bands with spin–orbit coupling in VASP (8 atoms): 1,640 s on 32 vCPUs (AMD EPYC).", "PBEsol elastic band in VASP, 2 runs (8 atoms): 1,853 to 2,303 s each on 32 vCPUs (Intel Xeon).", "PBEsol Berry phases in VASP (8 atoms): 683 s on 32 vCPUs (AMD EPYC).", "LDA relaxation in VASP, 5 runs (8 atoms): 137 to 1,653 s each on 16 vCPUs (AMD EPYC, Intel Xeon).", "LDA single point and bands in VASP (8 atoms): 243 s on 32 vCPUs (AMD EPYC).", "HSE06 single point in VASP, 4 runs (8 atoms): 862 to 998 s each on 32 vCPUs (AMD EPYC, Intel Xeon).", "r²SCAN+rVV10 single points with spin in VASP (8 atoms): 980 s on 32 vCPUs (AMD EPYC).", "r²SCAN+rVV10 single points with spin in VASP (8 atoms): 1,566 s on 16 vCPUs (AMD EPYC).", "HSE06 Berry phases in VASP (8 atoms): 2,680 s on 16 vCPUs (AMD EPYC)."]}